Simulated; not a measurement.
{"formula": "Zn2SiF8", "space_group": "C2/m", "property": "relaxed structure and formation energy", "method": {"name": "r²SCAN", "program": "dft", "known_error": "On oxides and halides in our tests, it missed measured formation enthalpies by 0.07 eV per atom and volumes by 1% on average. Its competing phases and elements may have used any of our builds. Put on one zero, their energies agreed within 0.13 meV per atom in nine of ten, but about one magnetic run in fifty ended in another state."}, "notes": ["A learned potential took the relaxation's first steps, and DFT finished it. No distortion of lower symmetry was looked for, except any that an order of spins or orbitals brings, so the crystal may be unstable against one.", "The hull is built from a list of measured and predicted phases of these elements, in the same method. Most of those were relaxed by a learned potential and then loosely by DFT, which in a few left the potential's cell as it was.", "A label such as F1 counts that element's sites, in the structure's order.", "The formation energy is relative to hcp Zn, diamond Si and F₂ molecules.", "Our list of phases has no other structure of this formula, so none was compared.", "The gap of a halide in r²SCAN is typically 25 to 35% too narrow, by our tests."], "values": {"formation_energy_eV_per_atom": -2.908, "energy_above_hull_meV_per_atom": 65, "cohesive_energy_eV_per_atom": 4.24, "band_gap_eV": 5.48, "gap_is_direct": false, "least_direct_gap_eV": 6.03, "density_g_per_cm3": 4.35, "volume_Å3_per_atom": 10.78, "magnetic_order": "none", "dimensions_of_bonding": 3, "is_polar": false, "nearest_neighbours_Å": {"Si–F": 1.69, "Zn–F": 1.96}, "neighbours": {"Zn": "6 F at 1.96 to 2.14 Å [ZnF₆ octahedron, angles 82 to 98°]", "Si": "6 F (4 at 1.69 and 2 at 1.70 Å) [SiF₆ octahedron]", "F1": "1 Si at 1.70 Å and 1 Zn at 1.96 Å (Si–F–Zn 139°)", "F2": "3 Zn (1 at 2.00, 1 at 2.08 and 1 at 2.14 Å)", "F3": "1 Si at 1.69 Å and 1 Zn at 2.06 Å (Si–F–Zn 143°)"}, "shortest_distances_of_other_pairs_Å": {"Zn–Zn": 3.01, "Zn–Si": 3.43}, "lowest_mixture_of_other_formulas": [{"formula": "ZnSiF6", "space_group": "R-3", "share_of_atoms": 0.727, "formation_energy_eV_per_atom": -3.115, "structure_is_by_analogy": true}, {"formula": "ZnF2", "space_group": "P4_2/mnm", "share_of_atoms": 0.273, "formation_energy_eV_per_atom": -2.591, "structure_is_from": "the Materials Project"}], "energy_above_that_mixture_meV_per_atom": 65}, "structure": {"cell": {"a": 8.72, "b": 6.461, "c": 4.208, "beta": 90.17}, "sites": [["Zn", "4i", 0.3746, 0, 0.7529], ["Si", "2a", 0, 0, 0], ["F", "4i", 0.15, 0, 0.7436], ["F", "4i", 0.3957, 0, 0.2603], ["F", "8j", 0.0919, 0.1847, 0.2121]], "relaxed_in": "r²SCAN", "before_relaxation": {"source": "a calculated one from the Alexandria database", "space_group": "C2/m", "cell": {"a": 8.846, "b": 6.589, "c": 4.305, "beta": 90.66}, "sites": [["Zn", "4i", 0.3742, 0, 0.7518], ["Si", "2a", 0, 0, 0], ["F", "4i", 0.1498, 0, 0.7458], ["F", "4i", 0.3975, 0, 0.2608], ["F", "8j", 0.0922, 0.1832, 0.2106]]}}, "notes_on_the_results": {"notes": ["Through its 6 F, Zn shares edges with 2 Zn, and corners with 2 Zn (Zn–F–Zn 170°) and 3 Si. Through its 6 F, Si shares corners with 6 Zn.", "No moments survive from a start with parallel spins.", "The band gap is indirect, from a point near k = (0.54, 0.19, 0.43) to Γ. The least direct gap lies at Γ. Here k is in the reciprocal axes of the conventional cell."]}, "run_times": {"relaxation_and_ground_state": ["The learned potential PET-MAD, first guess at the structure, which DFT may not use (11 atoms): 13 s on 4 vCPUs (AMD EPYC).", "r²SCAN single point, 2 runs (11 atoms): 6 s (288 k-points) and 8 s (90 k-points, spin-polarised) on 4 vCPUs.", "r²SCAN relaxation (11 atoms, 90 k-points, 6 steps): 7 s on 4 vCPUs (AMD EPYC).", "r²SCAN single point with band energies (11 atoms, 90 k-points, bands at 156 k-points): 7 s on 16 vCPUs (AMD EPYC).", "r²SCAN single point with band energies (11 atoms, 90 k-points, bands at 22 k-points): 5 s on 4 vCPUs (AMD EPYC).", "Together these used 4.5 vCPU-minutes."]}}